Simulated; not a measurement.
{"formula": "Hf3Fe2In3", "space_group": "P-62m", "property": "plasma frequency and Fermi velocity", "method": {"name": "r²SCAN", "program": "The DFT code and BoltzTraP2 26.3.1", "known_error": "In our tests on 28 metals, its plasma frequencies missed the measured ones by 13% in the median and were mostly too high, most of all in the magnets Fe and FeSn, at 1.7 and 2.6 times the measured."}, "notes": ["BoltzTraP2 interpolated the bands from 315 irreducible k-points. The sums over the Fermi surface are at 300 K, without spin–orbit coupling. The plasma frequency is Drude's, unscreened. All electrons are taken to have one mean free path λ, which isn't calculated. Correlations that make electrons heavier are left out.", "These are the figures of the magnetic order that is given, and can change much with that order.", "The remaining notes are on the crystal's structure and ground state.", "r²SCAN puts the magnetic metals Cr, Fe and Co too low in energy beside many of their compounds, so one that has been made can seem unstable, most of all where that element is among its competing phases.", "r²SCAN can give a metal moments that are too large, or that the real one lacks, and can choose the wrong order."], "values": {"plasma_frequency_eV": 3.24, "rms_fermi_velocity_1e5_m_per_s": 4.53, "resistivity_times_mean_free_path_1e-16_ohm_m2": 22.8, "lowest_plasma_frequency_eV": 2.35, "highest_plasma_frequency_eV": 4.51, "resistivity_times_mean_free_path_along_best_axis_1e-16_ohm_m2": 12.2, "resistivity_times_mean_free_path_along_worst_axis_1e-16_ohm_m2": 40.1, "spin_polarisation_of_current_percent": 50}, "structure": {"cell": {"a": 7.265, "c": 3.322}, "sites": [["Hf", "3f", 0.4231, 0, 0], ["Fe", "2d", "1/3", "2/3", 0.5], ["In", "3g", 0.7641, 0, 0.5]], "relaxed_in": "r²SCAN", "starting_structure": "a calculated one from the Alexandria database"}, "ground_state": {"method": "r²SCAN", "program": "dft", "energy_above_hull_meV_per_atom": 83, "magnetic_order": "ferromagnetic"}, "notes_on_the_results": {"notes": ["The plasma frequency is 2.35 eV in the ab plane and 4.51 along c, with a root mean square of 3.24.", "The resistivity times λ is 40.1 × 10⁻¹⁶ Ω m² in the ab plane and 12.2 along c, with a harmonic mean of 22.8.", "The mean plasma frequency is 2.81 eV for the majority spin and 1.61 eV for the minority spin, which add in squares. In these sums the two spins have 0.21 and 0.17 states per eV and atom, with root-mean-square velocities of 5.27 and 3.38 × 10⁵ m/s. With one relaxation time, the current's spin polarisation is 50%, in favour of the majority spin."]}, "run_times": {"this_property": ["r²SCAN single point with band energies, 5 runs (8 atoms, 720 k-points, spin-polarised): from 22 s (bands at 64 k-points) to 78 s (bands at 320 k-points) on 16 vCPUs, summing to 3.1 min.", "BoltzTraP2, band interpolation and Boltzmann transport, 3 runs (8 atoms, 13 bands): from 6 s (64 irreducible k-points) to 8 s (132 irreducible k-points) on 4 vCPUs (AMD EPYC), summing to 21 s.", "Together these used 51 vCPU-minutes."]}}